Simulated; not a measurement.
{"series": "on bare Mo(110): CoCp(CO)₂ loses one CO after another, the first as it arrives from the gas", "what_changes": "the number of ligands already lost", "about": "These values are gathered from the members' own records, and the series may have further members that aren't given here. A pair of members is compared in the methods that have both. The methods disagree on it if two put it in opposite orders, each by more than any stated margin, and it's otherwise too close to tell if one is within that margin. Signs are counted likewise. A percentage is null where the mean size is within the margin. Agreement between methods doesn't show that they're right.", "quantities": [{"quantity": "the barrier from the lowest earlier minimum on the surface to the saddle, in eV", "methods_and_checks": [{"for": ["0"], "about": "Plane-wave PAW DFT on slabs in the DFT code, with no zero-point terms. A learned potential proposed the structures, r²SCAN+rVV10 converged them, and any other method is a single point on those. This sort of step missed our check against measurements. Against 10 barriers from the gas to the dissociation of H₂, CH₄ and NH₃ on elemental metals, derived from experiments, r²SCAN+rVV10 was off by 0.34 eV on average (55% of their mean size), and too low in 9. Of 24 differences over 0.3 eV between those cases, r²SCAN+rVV10 had the right sign in 24, and was off by 0.26 eV (35%) on average. Most of the references are for a rigid face, where ours relaxes. That of H₂ on Ru is on the way in from the gas, where ours is a later saddle. No precursor was checked. RPBE has no dispersion term, so can put a state that dispersion binds, as it does a large adsorbed molecule, far too high. The methods' agreement is therefore also counted without it."}, {"for": ["1"], "about": "Plane-wave PAW DFT on slabs in the DFT code, with no zero-point terms. A learned potential proposed the structures, r²SCAN+rVV10 converged them, and any other method is a single point on those. This sort of step hasn't been checked against measurements. Where 17 of our saddles' energies from the gas were set against experiments, mostly for small molecules on silicon and metals, r²SCAN+rVV10 was off by 0.38 eV on average (70% of their mean size), and too low in 16. On the same structures the error was 0.30 eV (55%) in rev-vdW-DF2, 0.28 eV (51%) in RPBE. RPBE has no dispersion term, so can put a state that dispersion binds, as it does a large adsorbed molecule, far too high. The methods' agreement is therefore also counted without it."}], "members": [{"member": "0", "r²SCAN+rVV10": 0.27, "rev-vdW-DF2": 0.24, "RPBE": 0.13}, {"member": "1", "note": "Its own record lists a doubt. The program warned of one of its states in rev-vdW-DF2 and RPBE.", "r²SCAN+rVV10": 0.3, "rev-vdW-DF2": 0.29, "RPBE": 0.18}], "agreement": {"margin": 0.03, "all methods but RPBE": {"on_each_member's_sign": {"agree": 2, "disagree": 0}, "on_each_pair's_order": {"agree": 0, "disagree": 0, "too_close_to_tell": 1}}, "all methods": {"on_each_member's_sign": {"agree": 2, "disagree": 0}, "on_each_pair's_order": {"agree": 0, "disagree": 0, "too_close_to_tell": 1}}, "rev-vdW-DF2 against r²SCAN+rVV10": {"on_each_member's_sign": {"agree": 2, "disagree": 0}, "on_each_pair's_order": {"agree": 0, "disagree": 0, "too_close_to_tell": 1}, "mean_difference": -0.02, "mean_absolute_difference_as_percent_of_the_mean_size": 7.0, "mean_absolute_difference_in_changes_between_members_as_percent_of_their_mean_size": null}, "RPBE against r²SCAN+rVV10": {"on_each_member's_sign": {"agree": 2, "disagree": 0}, "on_each_pair's_order": {"agree": 0, "disagree": 0, "too_close_to_tell": 1}, "mean_difference": -0.13, "mean_absolute_difference_as_percent_of_the_mean_size": 45.6, "mean_absolute_difference_in_changes_between_members_as_percent_of_their_mean_size": null}}}, {"quantity": "the largest rise on the whole way from the reactants to the products, any desorption included, in eV", "methods_and_checks": [{"for": ["0"], "about": "Plane-wave PAW DFT on slabs in the DFT code, with no zero-point terms. A learned potential proposed the structures, r²SCAN+rVV10 converged them, and any other method is a single point on those. This sort of step missed our check against measurements. Against 10 barriers from the gas to the dissociation of H₂, CH₄ and NH₃ on elemental metals, derived from experiments, r²SCAN+rVV10 was off by 0.34 eV on average (55% of their mean size), and too low in 9. Of 24 differences over 0.3 eV between those cases, r²SCAN+rVV10 had the right sign in 24, and was off by 0.26 eV (35%) on average. Most of the references are for a rigid face, where ours relaxes. That of H₂ on Ru is on the way in from the gas, where ours is a later saddle. No precursor was checked. RPBE has no dispersion term, so can put a state that dispersion binds, as it does a large adsorbed molecule, far too high. The methods' agreement is therefore also counted without it."}, {"for": ["1"], "about": "Plane-wave PAW DFT on slabs in the DFT code, with no zero-point terms. A learned potential proposed the structures, r²SCAN+rVV10 converged them, and any other method is a single point on those. This sort of step hasn't been checked against measurements. Where 17 of our saddles' energies from the gas were set against experiments, mostly for small molecules on silicon and metals, r²SCAN+rVV10 was off by 0.38 eV on average (70% of their mean size), and too low in 16. On the same structures the error was 0.30 eV (55%) in rev-vdW-DF2, 0.28 eV (51%) in RPBE. RPBE has no dispersion term, so can put a state that dispersion binds, as it does a large adsorbed molecule, far too high. The methods' agreement is therefore also counted without it."}], "members": [{"member": "0", "r²SCAN+rVV10": 0.27, "rev-vdW-DF2": 0.24, "RPBE": 0.13}, {"member": "1", "note": "Its own record lists a doubt. The program warned of one of its states in rev-vdW-DF2 and RPBE.", "r²SCAN+rVV10": 0.3, "rev-vdW-DF2": 0.29, "RPBE": 0.18}], "agreement": {"margin": 0.03, "all methods but RPBE": {"on_each_member's_sign": {"agree": 2, "disagree": 0}, "on_each_pair's_order": {"agree": 0, "disagree": 0, "too_close_to_tell": 1}}, "all methods": {"on_each_member's_sign": {"agree": 2, "disagree": 0}, "on_each_pair's_order": {"agree": 0, "disagree": 0, "too_close_to_tell": 1}}, "rev-vdW-DF2 against r²SCAN+rVV10": {"on_each_member's_sign": {"agree": 2, "disagree": 0}, "on_each_pair's_order": {"agree": 0, "disagree": 0, "too_close_to_tell": 1}, "mean_difference": -0.02, "mean_absolute_difference_as_percent_of_the_mean_size": 7.0, "mean_absolute_difference_in_changes_between_members_as_percent_of_their_mean_size": null}, "RPBE against r²SCAN+rVV10": {"on_each_member's_sign": {"agree": 2, "disagree": 0}, "on_each_pair's_order": {"agree": 0, "disagree": 0, "too_close_to_tell": 1}, "mean_difference": -0.13, "mean_absolute_difference_as_percent_of_the_mean_size": 45.6, "mean_absolute_difference_in_changes_between_members_as_percent_of_their_mean_size": null}}}, {"quantity": "the reaction energy, in eV", "methods_and_checks": [{"for": ["0"], "about": "Plane-wave PAW DFT on slabs in the DFT code, with no zero-point terms. A learned potential proposed the structures, r²SCAN+rVV10 converged them, and any other method is a single point on those. This sort of step missed our check against measurements. Against 10 barriers from the gas to the dissociation of H₂, CH₄ and NH₃ on elemental metals, derived from experiments, r²SCAN+rVV10 was off by 0.34 eV on average (55% of their mean size), and too low in 9. Of 24 differences over 0.3 eV between those cases, r²SCAN+rVV10 had the right sign in 24, and was off by 0.26 eV (35%) on average. Most of the references are for a rigid face, where ours relaxes. That of H₂ on Ru is on the way in from the gas, where ours is a later saddle. No precursor was checked. RPBE has no dispersion term, so can put a state that dispersion binds, as it does a large adsorbed molecule, far too high. The methods' agreement is therefore also counted without it."}, {"for": ["1"], "about": "Plane-wave PAW DFT on slabs in the DFT code, with no zero-point terms. A learned potential proposed the structures, r²SCAN+rVV10 converged them, and any other method is a single point on those. This sort of step hasn't been checked against measurements. Where 17 of our saddles' energies from the gas were set against experiments, mostly for small molecules on silicon and metals, r²SCAN+rVV10 was off by 0.38 eV on average (70% of their mean size), and too low in 16. On the same structures the error was 0.30 eV (55%) in rev-vdW-DF2, 0.28 eV (51%) in RPBE. RPBE has no dispersion term, so can put a state that dispersion binds, as it does a large adsorbed molecule, far too high. The methods' agreement is therefore also counted without it."}], "members": [{"member": "0", "r²SCAN+rVV10": -4.97, "rev-vdW-DF2": -4.46, "RPBE": -2.48}, {"member": "1", "note": "Its own record lists a doubt. The program warned of one of its states in rev-vdW-DF2 and RPBE.", "r²SCAN+rVV10": 0.17, "rev-vdW-DF2": 0.18, "RPBE": 0.12}], "agreement": {"margin": 0.03, "all methods but RPBE": {"on_each_member's_sign": {"agree": 2, "disagree": 0}, "on_each_pair's_order": {"agree": 1, "disagree": 0}}, "all methods": {"on_each_member's_sign": {"agree": 2, "disagree": 0}, "on_each_pair's_order": {"agree": 1, "disagree": 0}}, "rev-vdW-DF2 against r²SCAN+rVV10": {"on_each_member's_sign": {"agree": 2, "disagree": 0}, "on_each_pair's_order": {"agree": 1, "disagree": 0}, "mean_difference": 0.26, "mean_absolute_difference_as_percent_of_the_mean_size": 10.1, "mean_absolute_difference_in_changes_between_members_as_percent_of_their_mean_size": 9.7}, "RPBE against r²SCAN+rVV10": {"on_each_member's_sign": {"agree": 2, "disagree": 0}, "on_each_pair's_order": {"agree": 1, "disagree": 0}, "mean_difference": 1.22, "mean_absolute_difference_as_percent_of_the_mean_size": 49.4, "mean_absolute_difference_in_changes_between_members_as_percent_of_their_mean_size": 49.4}}}]}